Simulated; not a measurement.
{"formula": "Ba5Ca2Nb3O15", "space_group": "I4/m", "property": "magnetic moments under pressure", "method": {"name": "r²SCAN, from cells of slightly less and more volume with the shape and atoms relaxed, at 0 K", "program": "dft", "known_error": "In our tests of r²SCAN on three strongly magnetic metals, the net moment's fall with pressure was within 12% of the measured one in two of them, but three times too small in YFe₂, and in 29 crystals whose d ln m/d ln V was 1 or more, another meta-GGA found no magnetic order in half, and typically differed by a factor of two in the rest."}, "notes": ["The remaining notes are on the crystal's structure and ground state.", "Without a U, r²SCAN can turn an insulating oxide or halide with moments into a metal.", "r²SCAN can give a metal moments that are too large, or that the real one lacks, and can choose the wrong order."], "caution": "Some of these results are doubtful; see the notes after them.", "structure": {"cell": {"a": 13.368, "c": 8.423}, "sites": [["Ba", "4d", 0, 0.5, 0.25], ["Ba", "16i", 0.1003, 0.1971, 0.2447], ["Ca", "8h", 0.2021, 0.3997, 0], ["Nb", "2a", 0, 0, 0], ["Nb", "2b", 0, 0, 0.5], ["Nb", "8h", 0.0982, 0.6943, 0], ["O", "4e", 0, 0, 0.2469], ["O", "8h", 0.0471, 0.3264, 0], ["O", "8h", 0.0565, 0.8627, 0], ["O", "8h", 0.1264, 0.5554, 0], ["O", "8h", 0.2393, 0.7385, 0], ["O", "8h", 0.3565, 0.4734, 0], ["O", "16i", 0.0963, 0.7093, 0.2313]], "relaxed_in": "r²SCAN", "starting_structure": "a calculated one from the Materials Project"}, "values": {"log_moment_slope_with_log_volume": 0.32, "hydrostatic_bulk_modulus_GPa": 113}, "ground_state": {"method": "r²SCAN", "program": "dft", "energy_above_hull_meV_per_atom": 39, "magnetic_order": "ferromagnetic", "kind_of_order_is_decided_in_this_method": false}, "notes_on_the_results": {"notes": ["With 2% less and more volume (steps of 0.02 in ln V), and the shape and atoms relaxed, in the same magnetic order, the pressure changes by +2.40 and −2.13 GPa, which is a bulk modulus of 113 GPa. Each 1% of volume changes a by 0.37% and c by 0.25%.", "The integral of the spin density's size, which is 0.05 μB per atom, changes by −0.66% when squeezed and by +0.64% when stretched, so d ln m/d ln V is 0.32. The net moment doesn't change.", "Its elastic constants didn't settle whether the structure is mechanically stable, and these results are for it with its symmetry kept.", "The remaining notes are on the crystal's structure and ground state.", "The magnetic order is undecided, since the lowest states are too close to rank with confidence.", "The ground state's Fermi level lies about 0.1 eV below a gap of about 3.4 eV, with 2 holes between them for every 50 atoms. A functional without exact exchange, or a high symmetry, can spread out a carrier that the real crystal traps."]}, "run_times": {"this_property": ["r²SCAN relaxation in a fixed cell, 5 runs (50 atoms, 160 k-points, spin-polarised): from 2.6 min (3 steps) to 6.2 min (6 steps) on 16 vCPUs, summing to 20 min."]}}